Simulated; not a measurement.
{"formula": "Pb(N3)Cl", "space_group": "P2_1/m", "property": "phonon spectrum", "method": {"name": "harmonic phonons by finite displacements in r²SCAN", "program": "The DFT code for the forces and phonopy 4.13 for the interpolation, with our own scripts for the force constants and sums", "known_error": "In our tests of r²SCAN on insulators without moments, the highest optical frequency at Γ, without any longitudinal shift, was typically 1.3% from the measured one (91 crystals) and the entropy at 298 K 1.2% (62), with nine in ten within about 6 and 4%, but one soft polar mode was 30% too low."}, "notes": ["The force constants are from frozen waves at 10 distinct wavevectors, on a superlattice that is at least 13 Å across.", "The LO–TO splitting is from Born charges and ε∞ found by perturbation theory with r²SCAN.", "The optical frequencies at Γ are without the shift of the longitudinal modes.", "The sums over the modes are given whether or not the crystal survives to each temperature, and leave out anharmonicity and thermal expansion.", "An instability between the calculated wavevectors could be missed, as could a weak one to a uniform strain.", "The Debye temperature is that of a Debye spectrum with the same mean frequency, and can lie far from the usual one, which rests on the sound waves.", "The dispersion's lines are in the reciprocal axes of the conventional cell, and run from Γ up to the wave that doubles the primitive cell. A point with * is interpolated, which is least sure for the lowest branches, and can make a real mode imaginary. At ζ = 0 the longitudinal modes have their shift for that direction.", "Wavevectors q are in the reciprocal axes of the conventional cell.", "The vibrations are calculated without spin–orbit coupling, which can shift them with such heavy atoms.", "The remaining notes are on the crystal's structure and ground state.", "r²SCAN makes azides too stable beside N₂. So an azide can seem stable though the real one would release energy by giving off N₂.", "Without spin–orbit coupling, the gap in r²SCAN of a halide of Tl or Pb is typically about 10% too narrow.", "With spin–orbit coupling a gap in r²SCAN is usually too narrow, so it needn't be nearer the real one than the gap without."], "values": {"has_imaginary_modes": false, "highest_frequency_cm-1": 2185, "optical_frequencies_at_gamma_cm-1": [28, 33, 51, 75, 77, 89, 122, 138, 150, 151, 160, 170, 181, 189, 190, 201, 220, 231, 232, 635, 638, 651, 655, 1373, 1374, 2092, 2096], "highest_longitudinal_frequency_at_gamma_cm-1": 2185, "frequencies_at_zone_boundary_cm-1": {"q = (1/2, 0, 0)": [23, 27, 41, 52, 75, 79, 105, 115, 122, 126, 150, 155, 163, 165, 165, 188, 198, 198, 202, 212, 217, 237, 635, 638, 651, 655, 1371, 1372, 2121, 2173], "q = (1/2, 0, 1/2)": [23, 27, 36, 37, 74, 91, 113, 114, 128, 137, 144, 147, 165, 168, 175, 179, 196, 201, 207, 213, 216, 229, 635, 638, 651, 655, 1371, 1372, 2115, 2169], "q = (0, 0, 1/2)": [25, 27, 27, 29, 58, 74, 90, 97, 98, 100, 143, 151, 161, 171, 183, 183, 187, 190, 217, 224, 229, 234, 637, 638, 651, 654, 1374, 1374, 2093, 2100], "q = (0, 1/2, 1/2)": [32, 32, 41, 41, 90, 90, 103, 103, 114, 114, 135, 135, 149, 149, 173, 173, 198, 198, 216, 216, 218, 218, 636, 636, 655, 655, 1374, 1374, 2105, 2105], "q = (1/2, 1/2, 0)": [34, 34, 45, 45, 74, 74, 110, 110, 113, 113, 143, 143, 148, 148, 171, 171, 180, 180, 199, 199, 258, 258, 636, 636, 654, 654, 1371, 1371, 2095, 2095], "q = (0, 1/2, 0)": [34, 34, 49, 49, 82, 82, 91, 91, 134, 134, 144, 144, 151, 151, 164, 164, 202, 202, 211, 211, 215, 215, 636, 636, 655, 655, 1374, 1374, 2105, 2105], "q = (1/2, 1/2, 1/2)": [36, 36, 41, 41, 74, 74, 86, 86, 122, 122, 143, 143, 157, 157, 161, 161, 188, 188, 198, 198, 258, 258, 636, 636, 654, 654, 1371, 1371, 2094, 2094]}, "dispersion_cm-1": {"(ζ, 0, 0)": {"ζ = 0": [0, 0, 0, 28, 33, 51, 76, 89, 122, 138, 150, 151, 160, 170, 179, 181, 189, 201, 201, 224, 231, 232, 636, 638, 651, 655, 1374, 1374, 2092, 2180], "ζ = 1/4*": [19, 22, 28, 46, 58, 74, 79, 86, 128, 134, 151, 155, 158, 163, 176, 179, 190, 198, 207, 216, 229, 230, 635, 638, 651, 654, 1374, 1375, 2106, 2177], "ζ = 1/2": [23, 27, 41, 52, 75, 79, 105, 115, 122, 126, 150, 155, 163, 165, 165, 188, 198, 198, 202, 212, 217, 237, 635, 638, 651, 655, 1371, 1372, 2121, 2173]}, "(0, ζ, 0)": {"ζ = 0": [0, 0, 0, 28, 33, 75, 77, 89, 123, 138, 150, 151, 160, 170, 181, 187, 189, 190, 201, 220, 231, 236, 635, 638, 652, 655, 1373, 1374, 2092, 2096], "ζ = 1/4*": [27, 31, 34, 63, 64, 77, 97, 105, 116, 124, 142, 142, 155, 164, 178, 182, 189, 199, 200, 224, 225, 227, 636, 638, 654, 655, 1371, 1374, 2097, 2097], "ζ = 1/2": [34, 34, 49, 49, 82, 82, 91, 91, 134, 134, 144, 144, 151, 151, 164, 164, 202, 202, 211, 211, 215, 215, 636, 636, 655, 655, 1374, 1374, 2105, 2105]}, "(0, 0, ζ)": {"ζ = 0": [0, 0, 0, 28, 33, 51, 76, 89, 123, 138, 150, 151, 160, 167, 170, 181, 189, 201, 212, 223, 231, 232, 637, 638, 651, 655, 1373, 1374, 2092, 2099], "ζ = 1/4*": [18, 20, 27, 32, 36, 66, 79, 85, 112, 131, 143, 149, 161, 169, 178, 183, 186, 196, 214, 224, 230, 233, 637, 638, 651, 654, 1374, 1374, 2093, 2099], "ζ = 1/2": [25, 27, 27, 29, 58, 74, 90, 97, 98, 100, 143, 151, 161, 171, 183, 183, 187, 190, 217, 224, 229, 234, 637, 638, 651, 654, 1374, 1374, 2093, 2100]}}, "density_of_states": {"bin_width_cm-1": 200, "percent_of_modes": [60, 13, 0, 13, 0, 0, 7, 0, 0, 0, 7]}, "mean_frequency_cm-1": 417, "mean_frequency_by_element_cm-1": {"Pb": 54, "N": 627, "Cl": 149}, "debye_temperature_of_the_mean_frequency_K": 800, "widest_gap_cm-1": 716, "branch_groups": [{"branches": 22, "range_cm-1": [0, 259], "kinetic_energy_percent": {"N": 45, "Cl": 27, "Pb": 27}}, {"branches": 2, "range_cm-1": [635, 639], "kinetic_energy_percent": {"N": 100}}, {"branches": 2, "range_cm-1": [651, 655], "kinetic_energy_percent": {"N": 100}}, {"branches": 2, "range_cm-1": [1370, 1375], "kinetic_energy_percent": {"N": 100}}, {"branches": 2, "range_cm-1": [2091, 2185], "kinetic_energy_percent": {"N": 100}}], "zero_point_energy_meV_per_atom": 77.5, "vibrational_free_energy_meV_per_atom": {"50 K": 76, "100 K": 72, "200 K": 53, "298 K": 26, "600 K": -94, "1000 K": -305}, "vibrational_entropy_J_per_K_mol_atoms": {"50 K": 5.2, "100 K": 12.3, "200 K": 23.0, "298 K": 30.4, "600 K": 44.7, "1000 K": 56.3}, "isochoric_heat_capacity_J_per_K_mol_atoms": {"50 K": 7.3, "100 K": 13.2, "200 K": 17.4, "298 K": 19.2, "600 K": 21.8, "1000 K": 23.3}, "isochoric_specific_heat_at_298_K_J_per_g_K": 0.337, "mean_on_site_force_constant_N_per_m": {"Pb": 48, "N": 673, "Cl": 50}, "rms_displacement_along_one_axis_at_298_K_Å": {"Pb": 0.155, "N": 0.137, "Cl": 0.131}, "rms_displacement_along_one_axis_at_0_K_Å": {"Pb": 0.043, "N": 0.07, "Cl": 0.06}, "rms_displacement_by_axis_at_298_K_Å": {"Pb": {"a": 0.159, "b": 0.155, "c": 0.149}, "N": {"a": 0.135, "b": 0.136, "c": 0.14}, "Cl": {"a": 0.135, "b": 0.127, "c": 0.128}}}, "structure": {"cell": {"a": 5.416, "b": 4.248, "c": 7.599, "beta": 100.84}, "sites": [["Pb", "2e", 0.1668, 0.25, 0.2641], ["N", "2e", 0.1288, 0.25, 0.8777], ["N", "2e", 0.3435, 0.25, 0.8645], ["N", "2e", 0.5552, 0.25, 0.8555], ["Cl", "2e", 0.7384, 0.25, 0.4512]], "relaxed_in": "r²SCAN", "starting_structure": "a calculated one from the Open Quantum Materials Database"}, "ground_state": {"method": "r²SCAN", "program": "dft", "energy_above_hull_meV_per_atom": 293, "magnetic_order": "none"}, "notes_on_the_results": {"notes": ["The zone's boundary is listed only where a wave doubles the cell. The softest mode there has 99% of its kinetic energy on Pb, and moves the atoms mostly along b. Pb moves furthest."]}, "run_times": {"this_property": ["r²SCAN single point, 21 runs (10 atoms, 128 k-points): 12 to 24 s each on 4 vCPUs (Intel Xeon), summing to 6.6 min.", "r²SCAN single point, 92 runs: from 6 s (20 atoms, 64 k-points) to 43 s (40 atoms, 32 k-points) on 16 vCPUs, summing to 23 min.", "r²SCAN DFPT permittivity and Born charges with their ground state (10 atoms, 60 k-points, further k-points of its own for the field's response): 7 s on 16 vCPUs (AMD EPYC).", "phonopy, phonon spectrum and thermal properties from given force constants (10 atoms): 3 s on 4 vCPUs (Intel Xeon).", "phonopy, phonon density of states from given force constants (10 atoms): 2 s on 4 vCPUs (Intel Xeon).", "phonopy, phonon dispersion from given force constants (10 atoms): 1 s on 4 vCPUs (Intel Xeon).", "Together these used 6.6 vCPU-hours."]}}